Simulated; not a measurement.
{"series": "Loss of NH3 from MH3(NH3) as a neutral molecule, in the gas", "what_changes": "the central atom, M", "about": "These values are gathered from the members' own records, and the series may have further members that aren't given here. A pair of members is compared in the methods that have both. The methods disagree on it if two put it in opposite orders, each by more than any stated margin, and it's otherwise too close to tell if one is within that margin. Signs are counted likewise. A percentage is null where the mean size is within the margin. Agreement between methods doesn't show that they're right.", "quantities": [{"quantity": "the reaction's enthalpy at 298 K, in kJ/mol", "methods_and_checks": ["Single points, in Gaussian bases, on PBE0-D3(BJ) structures, with shared vibrational and spin–orbit terms. CCSD(T) is in a triple-zeta basis, with MP2's correction to quadruple zeta. A member may never have been made. The check that follows covers only the members that are marked as within it. On 25 measured binding enthalpies of neutral ligands (mostly CO on transition metals, and amines and ethers on group 13), ωB97M-V is off by a mean of 13 kJ/mol (12%), and misses the marks that were set beforehand."], "members": [{"member": "BH3(NH3)", "note": "It's within the check.", "ωB97M-V": 117.4, "PBE0-D3(BJ)": 131.4, "r²SCAN-D4": 127.0, "ωB97M(2)": 118.4, "CCSD(T)": 113.7}, {"member": "AlH3(NH3)", "note": "It's within the check.", "ωB97M-V": 112.7, "PBE0-D3(BJ)": 117.7, "r²SCAN-D4": 120.1, "ωB97M(2)": 112.9, "CCSD(T)": 113.0}, {"member": "GaH3(NH3)", "note": "It's within the check.", "ωB97M-V": 81.4, "PBE0-D3(BJ)": 85.6, "r²SCAN-D4": 89.9, "ωB97M(2)": 85.0, "CCSD(T)": 84.7}, {"member": "InH3(NH3)", "note": "It's within the check.", "ωB97M-V": 71.9, "PBE0-D3(BJ)": 72.7, "r²SCAN-D4": 76.4, "ωB97M(2)": 74.2, "CCSD(T)": 72.0}], "agreement": {"margin": 4.0, "all methods": {"on_each_member's_sign": {"agree": 4, "disagree": 0}, "on_each_pair's_order": {"agree": 5, "disagree": 0, "too_close_to_tell": 1}}, "PBE0-D3(BJ) against ωB97M-V": {"on_each_member's_sign": {"agree": 4, "disagree": 0}, "on_each_pair's_order": {"agree": 6, "disagree": 0}, "mean_difference": 6.0, "mean_absolute_difference_as_percent_of_the_mean_size": 6.3, "mean_absolute_difference_in_changes_between_members_as_percent_of_their_mean_size": 24.1}, "r²SCAN-D4 against ωB97M-V": {"on_each_member's_sign": {"agree": 4, "disagree": 0}, "on_each_pair's_order": {"agree": 6, "disagree": 0}, "mean_difference": 7.5, "mean_absolute_difference_as_percent_of_the_mean_size": 7.8, "mean_absolute_difference_in_changes_between_members_as_percent_of_their_mean_size": 9.8}, "ωB97M(2) against ωB97M-V": {"on_each_member's_sign": {"agree": 4, "disagree": 0}, "on_each_pair's_order": {"agree": 6, "disagree": 0}, "mean_difference": 1.77, "mean_absolute_difference_as_percent_of_the_mean_size": 1.9, "mean_absolute_difference_in_changes_between_members_as_percent_of_their_mean_size": 6.9}, "CCSD(T) against ωB97M-V": {"on_each_member's_sign": {"agree": 4, "disagree": 0}, "on_each_pair's_order": {"agree": 5, "disagree": 0, "too_close_to_tell": 1}, "mean_difference": 0.0, "mean_absolute_difference_as_percent_of_the_mean_size": 1.9, "mean_absolute_difference_in_changes_between_members_as_percent_of_their_mean_size": 12.6}}}, {"quantity": "the length of the bond that breaks, in Å", "methods_and_checks": ["Relaxed in PBE0-D3(BJ), in the DFT code. On 33 measured gas-phase bond lengths, PBE0-D3(BJ) is off by a mean of 0.009 Å (0.5%), and passes the marks that were set beforehand."], "members": [{"member": "BH3(NH3)", "PBE0-D3(BJ)": 1.637}, {"member": "AlH3(NH3)", "PBE0-D3(BJ)": 2.06}, {"member": "GaH3(NH3)", "PBE0-D3(BJ)": 2.151}, {"member": "InH3(NH3)", "PBE0-D3(BJ)": 2.393}]}]}